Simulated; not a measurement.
{"formula": "PbZnNiO4", "space_group": "Imma", "property": "band gap", "method": {"name": "HSE06, without phonons or spin–orbit coupling, but for the values that name the coupling", "program": "dft", "known_error": "In our tests on 44 magnetic insulators of 3d metals, HSE06 missed the measured gap, mostly an edge of absorption, by 0.7 eV on average, and was usually too wide."}, "notes": ["Whether the gap is direct is judged in the zone of the magnetic cell, which is twice as large as the crystal's primitive cell and folds its bands.", "HSE06 can hold up moments and open a false gap in a compound that is really a metal, as many with one d electron or a mixed valence are.", "That is with the moments along c, and is only an estimate, since a magnet's band edges may be other states in the two methods.", "The remaining notes are on the crystal's structure and ground state.", "r²SCAN+U can choose the wrong magnetic order, or give one to a crystal that really has none."], "caution": "The crystal's structure or ground state is in some doubt; see the notes after the results.", "structure": {"cell": {"a": 6.086, "b": 6.424, "c": 8.646}, "sites": [["Pb", "4a", 0, 0, 0], ["Zn", "4e", 0, 0.25, 0.6363], ["Ni", "4c", 0.25, 0.25, 0.25], ["O", "8h", 0, 0.021, 0.2462], ["O", "8i", 0.2458, 0.25, 0.009]], "relaxed_in": "r²SCAN+U (U = 2.4 eV on Ni)", "starting_structure": "a calculated one from the Alexandria database"}, "values": {"band_gap_eV": 1.51, "gap_type": "direct", "least_direct_gap_eV": 1.51, "band_gap_with_spin_orbit_eV": 1.53, "sizes_of_the_largest_moments_within_atomic_spheres_μB": {"Ni": 1.71}}, "ground_state": {"method": "r²SCAN+U", "program": "dft", "energy_above_hull_meV_per_atom": 13, "band_gap_eV": 0.55, "band_gap_with_spin_orbit_eV": 0.57, "magnetic_order": "antiferromagnetic"}, "notes_on_the_results": {"notes": ["The gap with spin–orbit coupling is HSE06's, plus the 0.02 eV that the coupling adds to the gap in r²SCAN+U on this structure.", "The coupling changes the ground state's gap by at most a third, and on average narrows its direct gaps by under a third of the least one, so the bands are taken not to be inverted by it.", "The remaining notes are on the crystal's structure and ground state.", "The ground state's band edges weren't searched for again with spin–orbit coupling, so its gap with that may be too wide."]}, "run_times": {"this_property": ["HSE06 single point with band energies (28 atoms, 24 k-points, bands at 3 k-points, spin-polarised): 2.0 min on 16 vCPUs (Intel Xeon)."]}}